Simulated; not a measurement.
{"formula": "CrF2", "space_group": "P2_1/c", "property": "phonon spectrum", "method": {"name": "harmonic phonons by finite displacements in r²SCAN+U", "program": "The DFT code for the forces and phonopy 4.13 for the interpolation, with our own scripts for the force constants and sums", "known_error": "In our tests of r²SCAN on magnetic insulators, mostly with a U, the highest optical frequency at Γ, without any longitudinal shift, was typically 1% from the measured one and at worst 35% (17 crystals), and the entropy, which lacks the spins' part, up to 22% too low (4)."}, "notes": ["The force constants are from frozen waves at 8 distinct wavevectors, on a superlattice that is at least 7 Å across.", "The LO–TO splitting is from Born charges and ε∞ found by perturbation theory with PBEsol+U, on the crystal as relaxed in PBEsol+U, with a U of 2.8 eV on Cr, so the longitudinal modes and the highest frequency are less sure than the rest.", "The optical frequencies at Γ are without the shift of the longitudinal modes.", "On a superlattice under 10 Å across the displacements may be off by 5% or more, since it has few of the long waves on which they rest.", "The sums over the modes are given whether or not the crystal survives to each temperature, and leave out anharmonicity, thermal expansion and the spins' part.", "An instability between the calculated wavevectors could be missed, as could a weak one to a uniform strain.", "The Debye temperature is that of a Debye spectrum with the same mean frequency, and can lie far from the usual one, which rests on the sound waves.", "The dispersion's lines are in the reciprocal axes of the conventional cell, and run from Γ up to the wave that doubles the primitive cell. A point with * is interpolated, which is least sure for the lowest branches, and can make a real mode imaginary. At ζ = 0 the longitudinal modes have their shift for that direction. On a superlattice under 10 Å across, a low mode with * can be off by half or more, as one was in our test of HfVGe.", "Wavevectors q are in the reciprocal axes of the conventional cell.", "The remaining notes are on the crystal's structure and ground state.", "In our tests on five chlorides and bromides, the gap in r²SCAN with a U was up to 1.5 eV too narrow. We have tested no fluoride, whose gap may be several eV too narrow.", "r²SCAN+U can choose the wrong magnetic order, or give one to a crystal that really has none."], "caution": "The crystal's structure or ground state is in some doubt; see the notes after the results.", "values": {"has_imaginary_modes": false, "highest_frequency_cm-1": 605, "optical_frequencies_at_gamma_cm-1": [54, 144, 181, 197, 203, 222, 225, 246, 263, 377, 387, 425, 485, 488, 519], "highest_longitudinal_frequency_at_gamma_cm-1": 605, "frequencies_at_zone_boundary_cm-1": {"q = (1/2, 0, 0)": [58, 81, 94, 141, 153, 171, 190, 193, 219, 243, 264, 307, 389, 396, 429, 500, 502, 508], "q = (1/2, 1/2, 0)": [75, 75, 104, 104, 158, 158, 186, 186, 233, 233, 308, 308, 366, 366, 465, 465, 514, 514], "q = (0, 0, 1/2)": [82, 82, 107, 107, 163, 163, 182, 182, 230, 230, 306, 306, 307, 307, 468, 468, 560, 560], "q = (0, 1/2, 0)": [83, 83, 100, 100, 139, 139, 205, 205, 227, 227, 300, 300, 316, 316, 467, 467, 560, 560], "q = (0, 1/2, 1/2)": [86, 86, 105, 105, 130, 130, 156, 156, 251, 251, 254, 254, 398, 398, 487, 487, 502, 502], "q = (1/2, 1/2, 1/2)": [105, 105, 139, 139, 141, 141, 175, 175, 235, 235, 266, 266, 412, 412, 465, 465, 506, 506], "q = (1/2, 0, 1/2)": [109, 109, 126, 126, 157, 157, 182, 182, 205, 205, 328, 328, 356, 356, 465, 465, 520, 520]}, "dispersion_cm-1": {"(ζ, 0, 0)": {"ζ = 0": [0, 0, 0, 54, 144, 197, 203, 212, 222, 245, 246, 263, 377, 425, 456, 486, 488, 519], "ζ = 1/8*": [26, 32, 57, 63, 147, 192, 199, 210, 225, 239, 255, 267, 377, 418, 453, 489, 490, 519], "ζ = 1/4*": [46, 59, 78, 104, 150, 184, 192, 207, 226, 231, 271, 275, 379, 406, 445, 491, 497, 518], "ζ = 3/8*": [55, 77, 90, 132, 152, 175, 190, 199, 219, 239, 268, 296, 385, 398, 434, 495, 501, 513], "ζ = 1/2": [58, 81, 94, 141, 153, 171, 190, 193, 219, 243, 264, 307, 389, 396, 429, 500, 502, 508]}, "(0, ζ, 0)": {"ζ = 0": [0, 0, 0, 54, 155, 181, 197, 205, 225, 237, 246, 263, 381, 387, 425, 485, 519, 586], "ζ = 1/8*": [21, 37, 40, 61, 150, 175, 200, 206, 224, 233, 254, 266, 370, 381, 433, 483, 524, 584], "ζ = 1/4*": [42, 69, 73, 78, 138, 165, 203, 208, 223, 230, 270, 273, 347, 364, 446, 479, 534, 579], "ζ = 3/8*": [64, 92, 92, 94, 130, 152, 203, 207, 225, 228, 284, 290, 322, 341, 458, 474, 548, 571], "ζ = 1/2": [83, 83, 100, 100, 139, 139, 205, 205, 227, 227, 300, 300, 316, 316, 467, 467, 560, 560]}, "(0, 0, ζ)": {"ζ = 0": [0, 0, 0, 54, 144, 197, 203, 207, 222, 227, 246, 263, 377, 390, 425, 488, 519, 584], "ζ = 1/8*": [20, 36, 44, 65, 138, 190, 205, 212, 218, 226, 251, 266, 371, 378, 433, 486, 524, 583], "ζ = 1/4*": [41, 69, 76, 96, 124, 184, 200, 205, 224, 226, 264, 274, 355, 356, 447, 482, 535, 578], "ζ = 3/8*": [62, 90, 97, 110, 132, 179, 187, 191, 228, 230, 283, 287, 331, 331, 458, 476, 548, 571], "ζ = 1/2": [82, 82, 107, 107, 163, 163, 182, 182, 230, 230, 306, 306, 307, 307, 468, 468, 560, 560]}}, "density_of_states": {"bin_width_cm-1": 40, "percent_of_modes": [1, 5, 14, 11, 12, 12, 6, 6, 4, 5, 3, 6, 9, 5, 1, 0]}, "mean_frequency_cm-1": 267, "mean_frequency_by_element_cm-1": {"Cr": 236, "F": 283}, "debye_temperature_of_the_mean_frequency_K": 512, "widest_gap_cm-1": 0, "zero_point_energy_meV_per_atom": 49.7, "vibrational_free_energy_meV_per_atom": {"50 K": 49, "100 K": 47, "200 K": 34, "298 K": 12, "600 K": -94, "1000 K": -293}, "vibrational_entropy_J_per_K_mol_atoms": {"50 K": 2.1, "100 K": 7.3, "200 K": 17.4, "298 K": 25.2, "600 K": 41.2, "1000 K": 53.6}, "isochoric_heat_capacity_J_per_K_mol_atoms": {"50 K": 4.5, "100 K": 10.9, "200 K": 18.1, "298 K": 21.2, "600 K": 23.9, "1000 K": 24.5}, "isochoric_specific_heat_at_298_K_J_per_g_K": 0.707, "mean_on_site_force_constant_N_per_m": {"Cr": 235, "F": 115}, "rms_displacement_along_one_axis_at_298_K_Å": {"Cr": 0.099, "F": 0.13}, "rms_displacement_along_one_axis_at_0_K_Å": {"Cr": 0.046, "F": 0.068}, "rms_displacement_by_axis_at_298_K_Å": {"Cr": {"a": 0.096, "b": 0.102, "c": 0.089}, "F": {"a": 0.119, "b": 0.135, "c": 0.12}}}, "measured": ["The measured heat capacity is 21.59 J/(K·mol of atoms), at 298 K, by calorimetry (Boo and Stout, The Journal of Chemical Physics, 1979).", "The measured standard entropy is 28.96 J/(K·mol of atoms), at 298 K, from the measured heat capacity (Boo and Stout, The Journal of Chemical Physics, 1979).", "A measured heat capacity is at constant pressure, and so tends to lie above one at constant volume. It also includes any share of the spins and of the conduction electrons.", "A measured entropy includes any share of the spins and of the conduction electrons, and what expansion adds, which a value at a fixed volume leaves out.", "Measured: heat capacity 64.77 J/(mol K), or 21.59 J/(K·mol of atoms) (298.15 K, low-temperature calorimetry).", "Measured: heat capacity 64.8 J/(mol K) (298 K).", "Measured: standard entropy 85.8 J/(mol K) (monoclinic, 298 K).", "Measured: standard entropy 86.88 J/(mol K) (298.15 K, low-temperature calorimetry).", "Measured: standard entropy 29.9 J/(K·mol of atoms) (298 K)."], "structure": {"cell": {"a": 3.57, "b": 4.679, "c": 5.533, "beta": 122.04}, "sites": [["Cr", "2a", 0, 0, 0], ["F", "4e", 0.2473, 0.1969, 0.7949]], "relaxed_in": "r²SCAN+U (U = 1 eV on Cr)", "starting_structure": "a measured one from the Crystallography Open Database"}, "ground_state": {"method": "r²SCAN+U", "program": "dft", "energy_above_hull_meV_per_atom": 14, "magnetic_order": "ferromagnetic"}, "notes_on_the_results": {"notes": ["The zone's boundary is listed only where a wave doubles the cell. The softest mode there has 58% of its kinetic energy on Cr and 42% on F, and moves the atoms mostly along c.", "The spectrum has no gap wider than 6 cm⁻¹.", "The forces are those of its calculated ferromagnetic order at 0 K.", "The remaining notes are on the crystal's structure and ground state.", "The lowest calculated mixture of competing phases rests on the fitted energy of Cr, with which that metal's compounds are usually off by 0.1 eV for each of its atoms, and seldom by over 0.3. Alloys and other metal-rich compounds of Cr are left out in r²SCAN+U, and one of them might lower the mixture."]}, "run_times": {"this_property": ["r²SCAN+U single point, 15 runs (6 atoms, 320 k-points, spin-polarised): 29 to 46 s each on 4 vCPUs (AMD EPYC), summing to 10 min.", "r²SCAN+U single point, 38 runs (12 atoms, 160 k-points, spin-polarised): 15 to 40 s each on 16 vCPUs (AMD EPYC), summing to 14 min.", "PBEsol+U single point, 4 runs (6 atoms, spin-polarised): from 5 s (72 k-points, light settings) to 8 s (120 k-points) on 4 vCPUs (AMD EPYC), summing to 27 s.", "PBEsol+U search for the lowest filling of the orbitals, 2 runs (6 atoms, 36 k-points, spin-polarised, light settings): 3 to 8 s each on 4 vCPUs (AMD EPYC).", "PBEsol+U relaxation (6 atoms, 120 k-points, spin-polarised, 7 steps): 13 s on 4 vCPUs (AMD EPYC).", "PBEsol+U relaxation (6 atoms, 480 k-points, spin-polarised, 2 steps): 12 s on 16 vCPUs (AMD EPYC).", "PBEsol+U single point with band energies, 2 runs (6 atoms, 480 k-points, spin-polarised): 17 s (bands at 15 k-points) and 30 s (bands at 225 k-points) on 4 vCPUs (AMD EPYC).", "PBEsol+U DFPT permittivity and Born charges with their ground state (6 atoms, 200 k-points, 480-point k-mesh for the field's response in a reduced basis, 960-point k-mesh for the sum of the electric susceptibility, spin-polarised): 78 s on 16 vCPUs (AMD EPYC).", "phonopy, phonon spectrum and thermal properties from given force constants (6 atoms): 2 s on 4 vCPUs (AMD EPYC).", "phonopy, phonon density of states from given force constants (6 atoms): 2 s on 4 vCPUs (AMD EPYC).", "phonopy, phonon dispersion from given force constants (6 atoms): 1 s on 4 vCPUs (AMD EPYC).", "Together these used 4.8 vCPU-hours."]}}